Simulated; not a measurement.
{"formula": "Pu3TeBr7", "space_group": "P3m1", "property": "band gap", "method": {"name": "HSE06, without phonons or spin–orbit coupling", "program": "dft", "known_error": "We have no test on such magnets, and in our tests on four magnetic dioxides of actinides HSE06 missed the measured gap by 0.3 eV on average."}, "notes": ["The least direct gap is taken within one spin.", "Spin–orbit coupling, which is left out, splits a partly filled f shell, and may change this gap markedly.", "The remaining notes are on the crystal's structure and ground state.", "A partly filled 5f shell has several states in r²SCAN, and a calculation can end in one that is up to 0.1 eV per atom above the lowest, with another gap and another ranking of the magnetic orders.", "r²SCAN puts the filled 5f levels of plutonium too high and the empty ones too low, so the real gap may be much wider than r²SCAN's, as it was by 1.5 to 2 eV in our tests of three dioxides.", "r²SCAN+rVV10 can choose the wrong magnetic order, or give one to a crystal that really has none."], "caution": "The crystal's structure or ground state is in some doubt; see the notes after the results.", "structure": {"cell": {"a": 8.585, "c": 6.415}, "sites": [["Pu", "3d", 0.1642, 0.8358, 0], ["Te", "1a", 0, 0, 0.2818], ["Br", "1b", "1/3", "2/3", 0.7416], ["Br", "3d", 0.4906, 0.5094, 0.2406], ["Br", "3d", 0.8358, 0.1642, 0.7625]], "relaxed_in": "r²SCAN+rVV10", "starting_structure": "a calculated one from the Alexandria database"}, "values": {"band_gap_eV": 2.61, "gap_type": "indirect", "valence_top_at": "A", "conduction_bottom_at": "H", "least_direct_gap_eV": 2.7, "least_direct_gap_at": "A", "band_gap_with_spin_orbit_eV": null}, "ground_state": {"method": "r²SCAN+rVV10", "program": "dft", "energy_above_hull_meV_per_atom": 79, "band_gap_eV": 0.88, "band_gap_with_spin_orbit_eV": 0.74, "magnetic_order": "ferromagnetic", "kind_of_order_is_decided_in_this_method": false}, "notes_on_the_results": {"notes": ["Both edges belong to the majority spin.", "HSE06 with spin–orbit coupling isn't set up here for magnets. The change that the coupling makes in r²SCAN+rVV10 would leave a gap of 2.47 eV, but what it does to this partly filled shell there needn't hold in HSE06.", "The remaining notes are on the crystal's structure and ground state.", "The ground state's moments on plutonium are the spins alone, without the orbital moments that spin–orbit coupling brings. The real moments on plutonium, and their order, may be quite different, or they may vanish.", "The magnetic order is undecided, since the lowest states are too close to rank with confidence.", "The gap depends on the order: in r²SCAN+rVV10 and on the same k-points, another state, with opposed spins and no net moment, has a gap that is 0.06 eV wider."]}, "run_times": {"this_property": ["HSE06 single point with band energies (11 atoms, 36 k-points, bands at 2 k-points, spin-polarised): 3.6 min on 16 vCPUs (AMD EPYC).", "HSE06 single point with band energies (11 atoms, 36 k-points, bands at 2 k-points, spin-polarised): 4.6 min on 32 vCPUs (Intel Xeon).", "PBEsol+U single point, 2 runs (11 atoms, 9 k-points, spin-polarised): 20 to 38 s each on 4 vCPUs (Intel Xeon).", "PBEsol+U search for the lowest filling of the orbitals (11 atoms, 9 k-points, spin-polarised, light settings): 82 s on 4 vCPUs (Intel Xeon).", "Together these used 3.6 vCPU-hours."]}}